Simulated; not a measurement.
{"formula": "ZnAlON", "space_group": "Pca2_1", "property": "Seebeck coefficient against doping and temperature", "of": {"carriers": "holes"}, "method": {"name": "Boltzmann equation at a constant relaxation time, on HSE06's bands with spin–orbit coupling, as our own script fitted them to its levels and r²SCAN's", "program": "The DFT code and BoltzTraP2 26.3.1", "known_error": "In our only tests with gaps over 1 eV in r²SCAN, on three oxides and TiCoSb, whose gaps reach 2.2 eV, it fell short of all 14 measured coefficients, typically by a third."}, "notes": ["BoltzTraP2 interpolated the bands from 185 k-points that symmetry leaves distinct, and misses further points near the edges by about 1 meV.", "Each mass is that of one parabolic band with as many holes and the same conductivity or Seebeck coefficient.", "The values without an axis are for grains of all orientations side by side.", "While one sign of carrier conducts, the coefficient depends on how the relaxation time changes with energy, and not on its length. The second set of values has scattering in proportion to the density of states, which in doped crystals missed measurements by more, nearly always falling short, and sometimes had the wrong sign.", "Doping only moves the Fermi level in the static crystal's bands, which is crude at 10²¹ per cm³. Phonon drag and polarons are left out, and whether the crystal can be so doped or so heated isn't calculated.", "The remaining notes are on the crystal's structure and ground state.", "The gap in r²SCAN is typically 20 to 30% too narrow, by our tests."], "caution": "Some of these results are doubtful; see the notes after them.", "structure": {"cell": {"a": 5.477, "b": 6.311, "c": 5.097}, "sites": [["Zn", "4a", 0.0759, 0.1397, 0], ["Al", "4a", 0.0864, 0.6173, 0.0008], ["O", "4a", 0.0664, 0.1388, 0.4019], ["N", "4a", 0.0964, 0.6099, 0.3679]], "relaxed_in": "r²SCAN", "starting_structure": "a calculated one from the Open Quantum Materials Database"}, "values": {"net_doping_per_cm3": [1e+18, 1e+19, 1e+20, 1e+21], "seebeck_coefficient_microvolt_per_K": {"300 K": [578, 380, 193, 68], "600 K": [682, 484, 291, 128], "900 K": [748, 550, 354, 175]}, "seebeck_coefficient_with_scattering_by_density_of_states_microvolt_per_K": {"300 K": [519, 322, 136, 22], "600 K": [611, 413, 219, 59], "900 K": [671, 473, 277, 98]}, "seebeck_coefficient_by_axis_microvolt_per_K": {"a": {"300 K": [617, 420, 234, 106], "600 K": [744, 546, 351, 176], "900 K": [802, 604, 406, 216]}, "b": {"300 K": [578, 381, 189, 81], "600 K": [697, 500, 308, 168], "900 K": [798, 600, 406, 237]}, "c": {"300 K": [570, 373, 185, 52], "600 K": [663, 465, 271, 102], "900 K": [720, 522, 326, 144]}}, "conductivity_over_relaxation_time_1e18_per_ohm_m_s": {"300 K": [0.023, 0.23, 2.2, 15], "600 K": [0.017, 0.17, 1.6, 13], "900 K": [0.013, 0.13, 1.3, 11]}, "conductivity_over_relaxation_time_by_axis_1e18_per_ohm_m_s": {"a": {"300 K": [0.0096, 0.096, 0.99, 11], "600 K": [0.011, 0.11, 1.1, 12], "900 K": [0.011, 0.11, 1.1, 11]}, "b": {"300 K": [0.004, 0.04, 0.38, 2.3], "600 K": [0.003, 0.03, 0.29, 2.5], "900 K": [0.0027, 0.027, 0.27, 2.5]}, "c": {"300 K": [0.056, 0.55, 5.1, 30], "600 K": [0.037, 0.37, 3.6, 25], "900 K": [0.026, 0.26, 2.5, 19]}}, "fermi_level_below_the_valence_band_top_eV": {"300 K": [-0.11, -0.05, 0.01, 0.14], "600 K": [-0.29, -0.17, -0.05, 0.11], "900 K": [-0.5, -0.32, -0.14, 0.07]}, "conductivity_mass_in_electron_masses": {"300 K": [1.2, 1.2, 1.3, 1.9], "600 K": [1.6, 1.7, 1.7, 2.2], "900 K": [2.1, 2.1, 2.2, 2.6]}, "seebeck_mass_in_electron_masses": {"300 K": [1.9, 1.9, 1.9, 2.3], "600 K": [2.2, 2.2, 2.2, 2.5], "900 K": [2.4, 2.4, 2.4, 2.6]}, "highest_power_factor_over_relaxation_time_1e10_W_per_m_K2_s": {"300 K": 8.4, "600 K": 22, "900 K": 34}, "doping_at_that_power_factor_per_cm3": {"300 K": 2e+20, "600 K": 8e+20, "900 K": 1e+21}, "seebeck_coefficient_at_that_power_factor_microvolt_per_K": {"300 K": 152, "600 K": 139, "900 K": 175}, "gap_of_these_bands_eV": 3.67}, "ground_state": {"method": "r²SCAN", "program": "dft", "energy_above_hull_meV_per_atom": 9, "magnetic_order": "none"}, "notes_on_the_results": {"notes": ["The bands are r²SCAN's, corrected by a fit to HSE06's own levels at 42 k-points. Near the edges the fit misses a point that is left out of it by about 3 meV, on average.", "The bands have a gap of 3.67 eV, against a gap of 2.74 eV in r²SCAN with spin–orbit coupling.", "Within 0.3 eV of their top, the valence bands have maxima at Γ (one valley) and at the zone-boundary point k = (0, 0, 0.5) (one valley, 0.26 eV lower). Here k is in the reciprocal axes of the conventional cell. Valleys with a barrier of under 15 meV between them count as one.", "The highest power factor is sought among the dopings of 10¹⁷ to 10²¹ per cm³ that give the coefficient the carriers' own sign, and leave the Fermi level within 0.5 eV of the gap. At 900 K it is still rising at one of those limits.", "The remaining notes are on the crystal's structure and ground state.", "The crystal lies 9 meV per atom above another structure of this formula, one from OQMD in space group Pmc2_1."]}, "run_times": {"this_property": ["r²SCAN+SOC single point with band energies, 6 runs (16 atoms, 54 k-points): from 12 s (bands at 10 k-points) to 24 s (bands at 54 k-points) on 16 vCPUs (AMD EPYC), summing to 1.7 min.", "Gaussian-process model of a hybrid's correction to the bands, 3 runs: 2 s each on 4 vCPUs (AMD EPYC), summing to 6 s.", "HSE06+SOC single point with band energies, 2 runs (16 atoms, 24 k-points, light settings): 1.8 min (bands at 18 k-points) and 1.9 min (bands at 14 k-points) on 16 vCPUs (AMD EPYC).", "BoltzTraP2, band interpolation and Boltzmann transport (16 atoms, 16 bands, 185 irreducible k-points): 8 s on 4 vCPUs (AMD EPYC).", "BoltzTraP2, band interpolation and search for valleys (16 atoms, 16 bands, 185 irreducible k-points): 4 s on 4 vCPUs (AMD EPYC).", "Together these used 89 vCPU-minutes."]}}